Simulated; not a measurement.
{"formula": "TiTa2Mo", "space_group": "P4/mmm", "property": "relaxed structure and formation energy", "method": {"name": "r²SCAN", "program": "dft", "known_error": "On alloys and other crystals with few anions or none in our tests, it missed measured formation enthalpies by 0.05 eV per atom and volumes by 1.5% on average. Its competing phases and elements may have used any of our builds. Put on one zero, their energies agreed within 0.13 meV per atom in nine of ten, but about one magnetic run in fifty ended in another state."}, "notes": ["A learned potential took the relaxation's first steps, and DFT finished it. No distortion of lower symmetry was looked for, except any that an order of spins or orbitals brings, so the crystal may be unstable against one.", "The values with spin–orbit coupling rest on a further run, with no atom moved and the spins started along c. All the others leave it out.", "The hull is built from a list of measured and predicted phases of these elements, in the same method. Most of those were relaxed by a learned potential and then loosely by DFT, which in a few left the potential's cell as it was.", "In our tests the cohesive energies of 22 transition metals missed by 0.4 eV per atom on average, and a compound carries its elements' errors in proportion.", "The states at the Fermi level are averaged over about 0.1 eV.", "The formation energy is relative to ω-Ti (lower in r²SCAN than its usual form), bcc Ta and bcc Mo.", "Our list of phases has no other structure of this formula, so none was compared."], "caution": "Some of these results are doubtful; see the notes after them.", "values": {"formation_energy_eV_per_atom": -0.055, "energy_above_hull_meV_per_atom": 63, "cohesive_energy_eV_per_atom": 6.61, "band_gap_eV": 0.0, "states_at_fermi_level_per_eV_per_atom": 1.12, "unenhanced_sommerfeld_coefficient_mJ_per_K2_per_mol_of_atoms": 2.65, "density_g_per_cm3": 12.25, "volume_Å3_per_atom": 17.14, "magnetic_order": "antiferromagnetic", "kind_of_order_is_decided_in_this_method": true, "net_moment_μB_per_formula_unit": 0.0, "formation_energy_with_spin_orbit_eV_per_atom": -0.065, "band_gap_with_spin_orbit_eV": 0.0, "states_at_fermi_level_with_spin_orbit_per_eV_per_atom": 1.09, "dimensions_of_bonding": 3, "is_polar": false, "nearest_neighbours_Å": {"Ta–Mo": 2.76, "Ti–Ta": 2.87}, "neighbours": {"Ti": "8 Ta at 2.87 Å, 4 Ti at 3.23 Å and 2 Mo at 3.29 Å", "Ta": "4 Mo at 2.76 Å, 4 Ti at 2.87 Å and 6 Ta (1 at 3.11, 4 at 3.23 and 1 at 3.47 Å)", "Mo": "8 Ta at 2.76 Å, 4 Mo at 3.23 Å and 2 Ti at 3.29 Å"}, "lowest_mixture_of_other_formulas": [{"formula": "Ta2Mo", "space_group": "I4/mmm", "share_of_atoms": 0.75, "formation_energy_eV_per_atom": -0.158, "structure_is_from": "Alexandria"}, {"formula": "Ti", "share_of_atoms": 0.25}], "energy_above_that_mixture_meV_per_atom": 63}, "structure": {"cell": {"a": 3.228, "c": 6.581}, "sites": [["Ti", "1a", 0, 0, 0], ["Ta", "2h", 0.5, 0.5, 0.2635], ["Mo", "1b", 0, 0, 0.5]], "relaxed_in": "r²SCAN", "before_relaxation": {"source": "a calculated one from the Alexandria database", "space_group": "P4/mmm", "cell": {"a": 3.232, "c": 6.604}, "sites": [["Ti", "1a", 0, 0, 0], ["Ta", "2h", 0.5, 0.5, 0.2621], ["Mo", "1b", 0, 0, 0.5]]}}, "notes_on_the_results": {"notes": ["DFT often gives a metal weak moments that the real one lacks, so this one's may not be real."]}, "run_times": {"relaxation_and_ground_state": ["The learned potential PET-MAD, first guess at the structure, which DFT may not use (4 atoms): 11 s on 4 vCPUs (AMD EPYC).", "r²SCAN single point, 14 runs: from 5 s (4 atoms, 486 k-points, light settings) to 24 s (8 atoms, 256 k-points, spin-polarised, light settings) on 4 vCPUs (Intel Xeon), summing to 3.0 min.", "r²SCAN single point (8 atoms, 1,728 k-points, spin-polarised): 17 s on 16 vCPUs (AMD EPYC).", "r²SCAN relaxation, 2 runs (4 atoms, 512 k-points, 5 steps): 13 to 14 s each on 4 vCPUs (Intel Xeon).", "r²SCAN relaxation, 4 runs: from 7 s (4 atoms, 3,072 k-points, 5 steps) to 39 s (8 atoms, 1,728 k-points, spin-polarised, 4 steps) on 16 vCPUs, summing to 70 s.", "r²SCAN single point with band energies (8 atoms, 1,728 k-points, bands at 153 k-points, spin-polarised): 45 s on 16 vCPUs (Intel Xeon).", "r²SCAN single point with density of states, 2 runs (8 atoms, 147 k-points, 1,176-point k-mesh for the density of states, spin-polarised): 9 to 18 s each on 16 vCPUs.", "r²SCAN+SOC single point with density of states (8 atoms, 147 k-points, 1,176-point k-mesh for the density of states): 26 s on 16 vCPUs (AMD EPYC).", "Together these used 64 vCPU-minutes."]}}